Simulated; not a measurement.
{"formula": "La6SnAs2Te3", "space_group": "C2/m", "property": "plasma frequency and Fermi velocity", "method": {"name": "r²SCAN+rVV10", "program": "The DFT code and BoltzTraP2 26.3.1", "known_error": "In our tests on 28 metals, its plasma frequencies missed the measured ones by 13% in the median and were mostly too high, most of all in the magnets Fe and FeSn, at 1.7 and 2.6 times the measured."}, "notes": ["BoltzTraP2 interpolated the bands from 1132 irreducible k-points. The sums over the Fermi surface are at 300 K, without spin–orbit coupling. The plasma frequency is Drude's, unscreened. All electrons are taken to have one mean free path λ, which isn't calculated. Correlations that make electrons heavier are left out."], "structure": {"cell": {"a": 19.766, "b": 4.502, "c": 9.076, "beta": 104.02}, "sites": [["La", "4i", 0.1653, 0, 0.1002], ["La", "4i", 0.1725, 0, 0.5695], ["La", "4i", 0.4932, 0, 0.7524], ["Sn", "2a", 0, 0, 0], ["As", "4i", 0.3314, 0, 0.6637], ["Te", "2c", 0, 0, 0.5], ["Te", "4i", 0.3346, 0, 0.1682]], "relaxed_in": "r²SCAN+rVV10", "starting_structure": "a calculated one from the Alexandria database"}, "values": {"plasma_frequency_eV": 3.16, "rms_fermi_velocity_1e5_m_per_s": 5.76, "resistivity_times_mean_free_path_1e-16_ohm_m2": 29.3, "lowest_plasma_frequency_eV": 2.93, "highest_plasma_frequency_eV": 3.28, "resistivity_times_mean_free_path_along_best_axis_1e-16_ohm_m2": 27.0, "resistivity_times_mean_free_path_along_worst_axis_1e-16_ohm_m2": 32.6}, "ground_state": {"method": "r²SCAN+rVV10", "program": "dft", "energy_above_hull_meV_per_atom": 10, "magnetic_order": "none"}, "notes_on_the_results": {"notes": ["The plasma frequency is 3.28 eV along b, 3.25 at 9° from [101] and 2.93 at 22° from c, with a root mean square of 3.16. On their own k-mesh, these sums have 0.37 states per eV and atom at the Fermi level.", "The resistivity times λ is 27.0 × 10⁻¹⁶ Ω m² along b, 28.7 at 20° from [101] and 32.6 at 22° from [10−1], with a harmonic mean of 29.3."]}, "run_times": {"this_property": ["r²SCAN+rVV10 single point with band energies, 7 runs (12 atoms, 135 k-points): from 14 s (bands at 58 k-points) to 78 s (bands at 1,132 k-points) on 16 vCPUs (AMD EPYC), summing to 4.5 min.", "BoltzTraP2, band interpolation and Boltzmann transport, 4 runs (12 atoms, 4 bands): from 3 s (58 irreducible k-points) to 7 s (1,132 irreducible k-points) on 4 vCPUs (AMD EPYC), summing to 16 s.", "Together these used 74 vCPU-minutes."]}}